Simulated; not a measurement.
{"material": "amorphous La₀.₇Zr₀.₃O₁.₆₅ on 4H-SiC", "family": "amorphous insulators on GaN and silicon carbide", "design": {"channel": "4H-SiC", "host": "La", "guest": "Zr", "share": 0.3, "nitrogen": 0}, "what": "one periodic stack of partly crystallised La₀.₇Zr₀.₃O₁.₆₅ and 4H-SiC(0001), with two interfaces", "formula": "La24Zr10C120H24O68Si120", "method": "Quenched from the melt with the learned potential PET-MAD, and partly relaxed in r²SCAN with the channel's inner planes held. The barriers use this stack's line-up, HSE06 edges for the channel, and dielectric-dependent PBE0 edges for the vibrating glass. The channel is two mirrored halves, whose backs are capped with hydrogen and face each other across a gap.", "check_against_measurements": {"summary": "Barriers for holes were compared with 18 photoemission values from three groups, mostly of simple oxides on GaN. A change of insulator within one group's values was 0.63 eV off, against 1.03 eV for predicting no change, but among the metal oxides alone it was hardly better than predicting no change. Barriers for electrons failed the same check (1.6 eV off, no better than no change), and oxynitrides, the interface's own dipole and the other properties are unchecked.", "properties": {"barrier for holes": {"bar": "missed, with an error in a change of 0.63 eV, where 0.5 was allowed and predicting no change gives 1.03", "least_change_taken_as_resolved": "0.65 eV"}}, "failed": {"barrier for electrons": "an error in a change of 1.63 eV, against a bar of 0.50 and 1.60 for predicting no change"}}, "known_limit": "Against 12 measured cases on GaN and SiC, ten of this method's conduction edges were within about 0.8 eV, as often high as low. MgO's was about 3 eV too low, and that of an oxide of Al and Ti 1.5 eV too high. So a change in the barrier for electrons between insulators was no better than predicting none.", "caveats": ["By our own rule, a cell is partly crystallised if its cations' strongest Bragg peak is over half a perfect crystal's. Glassy ones have 0.15 to 0.4 of it, and some lie between.", "The hybrid's gaps of these glasses can miss those of real films by about 2 eV either way. Silica's is 9.9 eV against a measured 8.9 (Afanas'ev and Stesmans, 2000), and MgO's barriers on GaN are 2.3 eV for holes and 0.1 for electrons, against a measured 1.2 and 2.8 (Supardan and colleagues, 2019)."], "caution": "Some of these results are doubtful; see the notes after them.", "quench_ps": 13.8, "partly_crystallised": true, "strongest_bragg_peak_of_the_cations": 0.565, "barriers_ev": {"electrons": 0.965, "holes": 1.369}, "r2scan_gap_at_one_k_point_ev": 1.167, "largest_force_left_ev_angstrom": 0.45, "structure_from_learned_potential": {"lattice_angstrom": [[9.228, 5.328, 0.0], [-9.228, 5.328, 0.0], [0.0, 0.0, 46.018]], "sites_fractional": [["Si", 0.9986, 0.4999, 0.5966], ["Si", 0.1672, 0.8349, 0.5977], ["Si", 0.0037, 0.0017, 0.5956], ["Si", 0.1671, 0.3327, 0.5836], ["Si", 0.3279, 0.6648, 0.5963], ["Si", 0.3368, 0.1725, 0.5961], ["Si", 0.4967, 0.4996, 0.5962], ["Si", 0.6635, 0.8316, 0.5963], ["Si", 0.501, 0.0022, 0.5984], ["Si", 0.6663, 0.3371, 0.5955], ["Si", 0.8316, 0.6671, 0.5987], ["Si", 0.8368, 0.1643, 0.5971], ["C", 0.1641, 0.6668, 0.5826], ["C", 0.3348, 0.0025, 0.5835], ["C", 0.1684, 0.1657, 0.5805], ["C", 0.3337, 0.5025, 0.5809], ["C", 0.4968, 0.8331, 0.5832], ["C", 0.5006, 0.3363, 0.5815], ["C", 0.6652, 0.6657, 0.583], ["C", 0.8336, 0.9986, 0.5825], ["C", 0.6695, 0.1678, 0.5837], ["C", 0.8342, 0.5025, 0.5828], ["C", 0.9994, 0.8326, 0.5832], ["C", 0.9984, 0.3328, 0.5817], ["Si", 0.1661, 0.6674, 0.5413], ["Si", 0.334, 0.0002, 0.5418], ["Si", 0.167, 0.1652, 0.5394], ["Si", 0.3348, 0.5018, 0.5396], ["Si", 0.4991, 0.8338, 0.5416], ["Si", 0.5006, 0.3339, 0.5408], ["Si", 0.6671, 0.6664, 0.5415], ["Si", 0.8327, 0.9992, 0.5412], ["Si", 0.6667, 0.1662, 0.5417], ["Si", 0.8337, 0.5013, 0.5414], ["Si", 0.9993, 0.8324, 0.5417], ["Si", 0.9982, 0.3332, 0.5398], ["C", 0.1667, 0.5, 0.5272], ["C", 0.3333, 0.8333, 0.5272], ["C", 0.1667, 1.0, 0.5272], ["C", 0.3333, 0.3333, 0.5272], ["C", 0.5, 0.6667, 0.5272], ["C", 0.5, 0.1667, 0.5272], ["C", 0.6667, 0.5, 0.5272], ["C", 0.8333, 0.8333, 0.5272], ["C", 0.6667, 1.0, 0.5272], ["C", 0.8333, 0.3333, 0.5272], ["C", 0.0, 0.6667, 0.5272], ["C", 0.0, 0.1667, 0.5272], ["Si", 0.1667, 0.5, 0.4861], ["Si", 0.3333, 0.8333, 0.4861], ["Si", 0.1667, 1.0, 0.4861], ["Si", 0.3333, 0.3333, 0.4861], ["Si", 0.5, 0.6667, 0.4861], ["Si", 0.5, 0.1667, 0.4861], ["Si", 0.6667, 0.5, 0.4861], ["Si", 0.8333, 0.8333, 0.4861], ["Si", 0.6667, 1.0, 0.4861], ["Si", 0.8333, 0.3333, 0.4861], ["Si", 0.0, 0.6667, 0.4861], ["Si", 0.0, 0.1667, 0.4861], ["C", 0.1667, 0.6667, 0.4724], ["C", 0.3333, 0.0, 0.4724], ["C", 0.1667, 0.1667, 0.4724], ["C", 0.3333, 0.5, 0.4724], ["C", 0.5, 0.8333, 0.4724], ["C", 0.5, 0.3333, 0.4724], ["C", 0.6667, 0.6667, 0.4724], ["C", 0.8333, 0.0, 0.4724], ["C", 0.6667, 0.1667, 0.4724], ["C", 0.8333, 0.5, 0.4724], ["C", 0.0, 0.8333, 0.4724], ["C", 0.0, 0.3333, 0.4724], ["Si", 0.1667, 0.6667, 0.4314], ["Si", 0.3333, 0.0, 0.4314], ["Si", 0.1667, 0.1667, 0.4314], ["Si", 0.3333, 0.5, 0.4314], ["Si", 0.5, 0.8333, 0.4314], ["Si", 0.5, 0.3333, 0.4314], ["Si", 0.6667, 0.6667, 0.4314], ["Si", 0.8333, 0.0, 0.4314], ["Si", 0.6667, 0.1667, 0.4314], ["Si", 0.8333, 0.5, 0.4314], ["Si", 0.0, 0.8333, 0.4314], ["Si", 0.0, 0.3333, 0.4314], ["C", 1.0, 0.5, 0.4178], ["C", 0.1667, 0.8333, 0.4178], ["C", 0.0, 0.0, 0.4178], ["C", 0.1667, 0.3333, 0.4178], ["C", 0.3333, 0.6667, 0.4178], ["C", 0.3333, 0.1667, 0.4178], ["C", 0.5, 0.5, 0.4178], ["C", 0.6667, 0.8333, 0.4178], ["C", 0.5, 1.0, 0.4178], ["C", 0.6667, 0.3333, 0.4178], ["C", 0.8333, 0.6667, 0.4178], ["C", 0.8333, 0.1667, 0.4178], ["Si", 1.0, 0.5, 0.3767], ["Si", 0.1667, 0.8333, 0.3767], ["Si", 0.0, 0.0, 0.3767], ["Si", 0.1667, 0.3333, 0.3767], ["Si", 0.3333, 0.6667, 0.3767], ["Si", 0.3333, 0.1667, 0.3767], ["Si", 0.5, 0.5, 0.3767], ["Si", 0.6667, 0.8333, 0.3767], ["Si", 0.5, 1.0, 0.3767], ["Si", 0.6667, 0.3333, 0.3767], ["Si", 0.8333, 0.6667, 0.3767], ["Si", 0.8333, 0.1667, 0.3767], ["C", 0.1667, 0.6667, 0.3629], ["C", 0.3333, 0.0, 0.3629], ["C", 0.1667, 0.1667, 0.3629], ["C", 0.3333, 0.5, 0.3629], ["C", 0.5, 0.8333, 0.3629], ["C", 0.5, 0.3333, 0.3629], ["C", 0.6667, 0.6667, 0.3629], ["C", 0.8333, 0.0, 0.3629], ["C", 0.6667, 0.1667, 0.3629], ["C", 0.8333, 0.5, 0.3629], ["C", 0.0, 0.8333, 0.3629], ["C", 0.0, 0.3333, 0.3629], ["H", 0.1667, 0.6667, 0.3397], ["H", 0.3333, 0.0, 0.3397], ["H", 0.1667, 0.1667, 0.3397], ["H", 0.3333, 0.5, 0.3397], ["H", 0.5, 0.8333, 0.3397], ["H", 0.5, 0.3333, 0.3397], ["H", 0.6667, 0.6667, 0.3397], ["H", 0.8333, 0.0, 0.3397], ["H", 0.6667, 0.1667, 0.3397], ["H", 0.8333, 0.5, 0.3397], ["H", 0.0, 0.8333, 0.3397], ["H", 0.0, 0.3333, 0.3397], ["Si", 0.0009, 0.4999, 0.0041], ["Si", 0.1717, 0.8399, 0.0007], ["Si", 0.0061, 0.0026, 0.9998], ["Si", 0.1691, 0.3364, 0.9988], ["Si", 0.3345, 0.6679, 0.9992], ["Si", 0.3377, 0.171, 0.9988], ["Si", 0.5064, 0.507, 0.9982], ["Si", 0.6715, 0.84, 0.9998], ["Si", 0.5036, 0.0033, 0.9996], ["Si", 0.6704, 0.3361, 0.0], ["Si", 0.8416, 0.6692, 0.9998], ["Si", 0.8357, 0.1715, 0.9995], ["C", 0.1696, 0.6707, 0.0137], ["C", 0.3376, 0.0049, 0.0136], ["C", 0.171, 0.1703, 0.0131], ["C", 0.3367, 0.5028, 0.0128], ["C", 0.5009, 0.8347, 0.0133], ["C", 0.503, 0.3379, 0.0128], ["C", 0.6731, 0.6714, 0.0127], ["C", 0.8392, 0.005, 0.0133], ["C", 0.6688, 0.169, 0.0139], ["C", 0.8346, 0.5012, 0.0147], ["C", 0.0042, 0.8363, 0.0141], ["C", 0.0035, 0.3346, 0.0143], ["Si", 0.1671, 0.6672, 0.055], ["Si", 0.3342, 0.0012, 0.0546], ["Si", 0.1676, 0.1674, 0.0543], ["Si", 0.3343, 0.5005, 0.0541], ["Si", 0.5, 0.8334, 0.0544], ["Si", 0.5001, 0.334, 0.0541], ["Si", 0.6676, 0.6673, 0.0541], ["Si", 0.8344, 0.0008, 0.0544], ["Si", 0.6668, 0.1668, 0.0546], ["Si", 0.8332, 0.4999, 0.0553], ["Si", 0.0004, 0.834, 0.0548], ["Si", 0.0005, 0.3332, 0.0551], ["C", 0.1667, 0.5, 0.0683], ["C", 0.3333, 0.8333, 0.0683], ["C", 0.1667, 1.0, 0.0683], ["C", 0.3333, 0.3333, 0.0683], ["C", 0.5, 0.6667, 0.0683], ["C", 0.5, 0.1667, 0.0683], ["C", 0.6667, 0.5, 0.0683], ["C", 0.8333, 0.8333, 0.0683], ["C", 0.6667, 1.0, 0.0683], ["C", 0.8333, 0.3333, 0.0683], ["C", 0.0, 0.6667, 0.0683], ["C", 0.0, 0.1667, 0.0683], ["Si", 0.1667, 0.5, 0.1094], ["Si", 0.3333, 0.8333, 0.1094], ["Si", 0.1667, 1.0, 0.1094], ["Si", 0.3333, 0.3333, 0.1094], ["Si", 0.5, 0.6667, 0.1094], ["Si", 0.5, 0.1667, 0.1094], ["Si", 0.6667, 0.5, 0.1094], ["Si", 0.8333, 0.8333, 0.1094], ["Si", 0.6667, 1.0, 0.1094], ["Si", 0.8333, 0.3333, 0.1094], ["Si", 0.0, 0.6667, 0.1094], ["Si", 0.0, 0.1667, 0.1094], ["C", 0.1667, 0.6667, 0.1231], ["C", 0.3333, 0.0, 0.1231], ["C", 0.1667, 0.1667, 0.1231], ["C", 0.3333, 0.5, 0.1231], ["C", 0.5, 0.8333, 0.1231], ["C", 0.5, 0.3333, 0.1231], ["C", 0.6667, 0.6667, 0.1231], ["C", 0.8333, 0.0, 0.1231], ["C", 0.6667, 0.1667, 0.1231], ["C", 0.8333, 0.5, 0.1231], ["C", 0.0, 0.8333, 0.1231], ["C", 0.0, 0.3333, 0.1231], ["Si", 0.1667, 0.6667, 0.1642], ["Si", 0.3333, 0.0, 0.1642], ["Si", 0.1667, 0.1667, 0.1642], ["Si", 0.3333, 0.5, 0.1642], ["Si", 0.5, 0.8333, 0.1642], ["Si", 0.5, 0.3333, 0.1642], ["Si", 0.6667, 0.6667, 0.1642], ["Si", 0.8333, 0.0, 0.1642], ["Si", 0.6667, 0.1667, 0.1642], ["Si", 0.8333, 0.5, 0.1642], ["Si", 0.0, 0.8333, 0.1642], ["Si", 0.0, 0.3333, 0.1642], ["C", 1.0, 0.5, 0.1777], ["C", 0.1667, 0.8333, 0.1777], ["C", 0.0, 0.0, 0.1777], ["C", 0.1667, 0.3333, 0.1777], ["C", 0.3333, 0.6667, 0.1777], ["C", 0.3333, 0.1667, 0.1777], ["C", 0.5, 0.5, 0.1777], ["C", 0.6667, 0.8333, 0.1777], ["C", 0.5, 1.0, 0.1777], ["C", 0.6667, 0.3333, 0.1777], ["C", 0.8333, 0.6667, 0.1777], ["C", 0.8333, 0.1667, 0.1777], ["Si", 1.0, 0.5, 0.2189], ["Si", 0.1667, 0.8333, 0.2189], ["Si", 0.0, 0.0, 0.2189], ["Si", 0.1667, 0.3333, 0.2189], ["Si", 0.3333, 0.6667, 0.2189], ["Si", 0.3333, 0.1667, 0.2189], ["Si", 0.5, 0.5, 0.2189], ["Si", 0.6667, 0.8333, 0.2189], ["Si", 0.5, 1.0, 0.2189], ["Si", 0.6667, 0.3333, 0.2189], ["Si", 0.8333, 0.6667, 0.2189], ["Si", 0.8333, 0.1667, 0.2189], ["C", 0.1667, 0.6667, 0.2326], ["C", 0.3333, 0.0, 0.2326], ["C", 0.1667, 0.1667, 0.2326], ["C", 0.3333, 0.5, 0.2326], ["C", 0.5, 0.8333, 0.2326], ["C", 0.5, 0.3333, 0.2326], ["C", 0.6667, 0.6667, 0.2326], ["C", 0.8333, 0.0, 0.2326], ["C", 0.6667, 0.1667, 0.2326], ["C", 0.8333, 0.5, 0.2326], ["C", 0.0, 0.8333, 0.2326], ["C", 0.0, 0.3333, 0.2326], ["H", 0.1667, 0.6667, 0.2558], ["H", 0.3333, 0.0, 0.2558], ["H", 0.1667, 0.1667, 0.2558], ["H", 0.3333, 0.5, 0.2558], ["H", 0.5, 0.8333, 0.2558], ["H", 0.5, 0.3333, 0.2558], ["H", 0.6667, 0.6667, 0.2558], ["H", 0.8333, 0.0, 0.2558], ["H", 0.6667, 0.1667, 0.2558], ["H", 0.8333, 0.5, 0.2558], ["H", 0.0, 0.8333, 0.2558], ["H", 0.0, 0.3333, 0.2558], ["La", 0.4685, 0.7982, 0.6663], ["O", 0.902, 0.5226, 0.9027], ["O", 0.6602, 0.3453, 0.6309], ["O", 0.1696, 0.8343, 0.6331], ["Zr", 0.5478, 0.1851, 0.9347], ["O", 0.8678, 0.5047, 0.7883], ["O", 0.4739, 0.4948, 0.6313], ["Zr", 0.5673, 0.6449, 0.7323], ["O", 0.3389, 0.1671, 0.9627], ["O", 0.8612, 0.1713, 0.6327], ["O", 0.6569, 0.2546, 0.8503], ["O", 0.9959, 0.2724, 0.8349], ["Zr", 0.3446, 0.366, 0.8064], ["O", 0.4717, 0.9649, 0.7494], ["La", 0.7924, 0.6799, 0.7998], ["O", 0.9538, 0.0972, 0.7438], ["La", 0.9856, 0.8893, 0.7341], ["O", 0.9985, 0.4803, 0.6318], ["O", 0.3935, 0.22, 0.7824], ["O", 0.1394, 0.2035, 0.6845], ["La", 0.3284, 0.3783, 0.927], ["O", 0.476, 0.8161, 0.8571], ["O", 0.9547, 0.3734, 0.7456], ["La", 0.4948, 0.8114, 0.9301], ["O", 0.3582, 0.032, 0.9139], ["O", 0.1953, 0.8927, 0.8498], ["La", 0.8763, 0.0497, 0.9315], ["O", 0.6542, 0.12, 0.9076], ["O", 0.6594, 0.8319, 0.6317], ["La", 0.4489, 0.0231, 0.8659], ["O", 0.6728, 0.8558, 0.9649], ["La", 0.1536, 0.3475, 0.7264], ["O", 0.2506, 0.749, 0.7827], ["Zr", 0.0935, 0.2068, 0.8656], ["O", 0.8144, 0.4619, 0.6941], ["O", 0.3137, 0.5236, 0.8286], ["La", 0.8519, 0.9337, 0.6641], ["O", 0.0008, 0.905, 0.7861], ["La", 0.8544, 0.3191, 0.8739], ["O", 0.4343, 0.4111, 0.7308], ["Zr", 0.4404, 0.2224, 0.7342], ["O", 0.7315, 0.1091, 0.7875], ["Zr", 0.8582, 0.4934, 0.7388], ["O", 0.1394, 0.477, 0.6856], ["La", 0.7287, 0.098, 0.7371], ["O", 0.3701, 0.6528, 0.7328], ["O", 0.0823, 0.5732, 0.8505], ["Zr", 0.2889, 0.7909, 0.7353], ["O", 0.3208, 0.6666, 0.9637], ["O", 0.1413, 0.1342, 0.9078], ["La", 0.1528, 0.3577, 0.6486], ["O", 0.2431, 0.7102, 0.9004], ["O", 0.1595, 0.3903, 0.8873], ["La", 0.5262, 0.8645, 0.7954], ["O", 0.8403, 0.1826, 0.9647], ["O", 0.2246, 0.1965, 0.8341], ["O", 0.8579, 0.7071, 0.8542], ["O", 0.6753, 0.3405, 0.9648], ["La", 0.6354, 0.2735, 0.8004], ["La", 0.6208, 0.4895, 0.6661], ["La", 0.7187, 0.5869, 0.9254], ["O", 0.2469, 0.0266, 0.7355], ["O", 0.7424, 0.8725, 0.8162], ["O", 0.6904, 0.0124, 0.6876], ["O", 0.8872, 0.0726, 0.8777], ["O", 0.0552, 0.6857, 0.7326], ["O", 0.51, 0.0072, 0.6344], ["La", 0.0455, 0.6477, 0.6704], ["O", 0.5142, 0.518, 0.9627], ["La", 0.9391, 0.0937, 0.7952], ["La", 0.0775, 0.6191, 0.9391], ["O", 0.536, 0.348, 0.9145], ["O", 0.3322, 0.1904, 0.6307], ["La", 0.7039, 0.2121, 0.6639], ["O", 0.7561, 0.6292, 0.7452], ["O", 0.1747, 0.8435, 0.9651], ["O", 0.188, 0.3511, 0.7799], ["O", 0.2922, 0.8302, 0.6916], ["La", 0.2397, 0.969, 0.7977], ["La", 0.7044, 0.8183, 0.8643], ["O", 0.0198, 0.999, 0.9641], ["O", 0.0036, 0.8562, 0.6855], ["La", 0.2451, 0.0383, 0.6687], ["Zr", 0.1735, 0.9908, 0.9331], ["O", 0.4629, 0.0269, 0.8156], ["O", 0.5616, 0.4855, 0.8083], ["O", 0.0276, 0.0244, 0.6304], ["O", 0.4894, 0.2172, 0.6916], ["O", 0.8236, 0.6625, 0.6345], ["O", 0.0414, 0.8087, 0.9116], ["O", 0.6589, 0.8264, 0.7555], ["Zr", 0.0394, 0.7222, 0.8705], ["Zr", 0.2976, 0.607, 0.8687], ["O", 0.6224, 0.697, 0.6915], ["O", 0.5054, 0.0098, 0.9642], ["O", 0.6506, 0.2906, 0.7465], ["O", 0.8621, 0.6587, 0.965], ["O", 0.443, 0.6024, 0.8974], ["La", 0.094, 0.5044, 0.7998], ["O", 0.7244, 0.814, 0.913], ["O", 0.3139, 0.6412, 0.6314], ["O", 0.1647, 0.3377, 0.9637]]}, "structure_after_r2scan": {"lattice_angstrom": [[9.228, 5.328, 0.0], [-9.228, 5.328, 0.0], [0.0, 0.0, 46.018]], "sites_fractional": [["Si", 0.9993, 0.501, 0.5956], ["Si", 0.1661, 0.8336, 0.5971], ["Si", 0.0015, 0.0002, 0.5953], ["Si", 0.167, 0.3314, 0.5837], ["Si", 0.328, 0.6645, 0.5963], ["Si", 0.3365, 0.17, 0.5956], ["Si", 0.4962, 0.4972, 0.596], ["Si", 0.6646, 0.8304, 0.5973], ["Si", 0.499, 0.0003, 0.598], ["Si", 0.6661, 0.3389, 0.5953], ["Si", 0.8349, 0.6674, 0.5966], ["Si", 0.8342, 0.1645, 0.5976], ["C", 0.1652, 0.6671, 0.5821], ["C", 0.3337, 0.0004, 0.5829], ["C", 0.1676, 0.1649, 0.5803], ["C", 0.3329, 0.5013, 0.5809], ["C", 0.4982, 0.8322, 0.5835], ["C", 0.4994, 0.3347, 0.5811], ["C", 0.6653, 0.6651, 0.5829], ["C", 0.8321, 0.9986, 0.5828], ["C", 0.6679, 0.1681, 0.5838], ["C", 0.8347, 0.5016, 0.5817], ["C", 0.0005, 0.8338, 0.5822], ["C", 0.9984, 0.3318, 0.5816], ["Si", 0.1664, 0.6677, 0.5413], ["Si", 0.3339, 0.9999, 0.5417], ["Si", 0.1669, 0.165, 0.5393], ["Si", 0.3347, 0.5016, 0.5396], ["Si", 0.4994, 0.8336, 0.5419], ["Si", 0.5005, 0.3336, 0.5408], ["Si", 0.6669, 0.6663, 0.5416], ["Si", 0.832, 0.9988, 0.5416], ["Si", 0.6664, 0.1661, 0.5419], ["Si", 0.8337, 0.5011, 0.5411], ["Si", 0.9996, 0.8327, 0.5413], ["Si", 0.9982, 0.3328, 0.5398], ["C", 0.1667, 0.5, 0.5272], ["C", 0.3333, 0.8333, 0.5272], ["C", 0.1667, 1.0, 0.5272], ["C", 0.3333, 0.3333, 0.5272], ["C", 0.5, 0.6667, 0.5272], ["C", 0.5, 0.1667, 0.5272], ["C", 0.6667, 0.5, 0.5272], ["C", 0.8333, 0.8333, 0.5272], ["C", 0.6667, 1.0, 0.5272], ["C", 0.8333, 0.3333, 0.5272], ["C", 0.0, 0.6667, 0.5272], ["C", 0.0, 0.1667, 0.5272], ["Si", 0.1667, 0.5, 0.4861], ["Si", 0.3333, 0.8333, 0.4861], ["Si", 0.1667, 1.0, 0.4861], ["Si", 0.3333, 0.3333, 0.4861], ["Si", 0.5, 0.6667, 0.4861], ["Si", 0.5, 0.1667, 0.4861], ["Si", 0.6667, 0.5, 0.4861], ["Si", 0.8333, 0.8333, 0.4861], ["Si", 0.6667, 1.0, 0.4861], ["Si", 0.8333, 0.3333, 0.4861], ["Si", 0.0, 0.6667, 0.4861], ["Si", 0.0, 0.1667, 0.4861], ["C", 0.1667, 0.6667, 0.4724], ["C", 0.3333, 0.0, 0.4724], ["C", 0.1667, 0.1667, 0.4724], ["C", 0.3333, 0.5, 0.4724], ["C", 0.5, 0.8333, 0.4724], ["C", 0.5, 0.3333, 0.4724], ["C", 0.6667, 0.6667, 0.4724], ["C", 0.8333, 0.0, 0.4724], ["C", 0.6667, 0.1667, 0.4724], ["C", 0.8333, 0.5, 0.4724], ["C", 0.0, 0.8333, 0.4724], ["C", 0.0, 0.3333, 0.4724], ["Si", 0.1667, 0.6667, 0.4314], ["Si", 0.3333, 0.0, 0.4314], ["Si", 0.1667, 0.1667, 0.4314], ["Si", 0.3333, 0.5, 0.4314], ["Si", 0.5, 0.8333, 0.4314], ["Si", 0.5, 0.3333, 0.4314], ["Si", 0.6667, 0.6667, 0.4314], ["Si", 0.8333, 0.0, 0.4314], ["Si", 0.6667, 0.1667, 0.4314], ["Si", 0.8333, 0.5, 0.4314], ["Si", 0.0, 0.8333, 0.4314], ["Si", 0.0, 0.3333, 0.4314], ["C", 1.0, 0.5, 0.4178], ["C", 0.1667, 0.8333, 0.4178], ["C", 0.0, 0.0, 0.4178], ["C", 0.1667, 0.3333, 0.4178], ["C", 0.3333, 0.6667, 0.4178], ["C", 0.3333, 0.1667, 0.4178], ["C", 0.5, 0.5, 0.4178], ["C", 0.6667, 0.8333, 0.4178], ["C", 0.5, 1.0, 0.4178], ["C", 0.6667, 0.3333, 0.4178], ["C", 0.8333, 0.6667, 0.4178], ["C", 0.8333, 0.1667, 0.4178], ["Si", 1.0, 0.5, 0.3767], ["Si", 0.1667, 0.8333, 0.3767], ["Si", 0.0, 0.0, 0.3767], ["Si", 0.1667, 0.3333, 0.3767], ["Si", 0.3333, 0.6667, 0.3767], ["Si", 0.3333, 0.1667, 0.3767], ["Si", 0.5, 0.5, 0.3767], ["Si", 0.6667, 0.8333, 0.3767], ["Si", 0.5, 1.0, 0.3767], ["Si", 0.6667, 0.3333, 0.3767], ["Si", 0.8333, 0.6667, 0.3767], ["Si", 0.8333, 0.1667, 0.3767], ["C", 0.1667, 0.6667, 0.3629], ["C", 0.3333, 0.0, 0.3629], ["C", 0.1667, 0.1667, 0.3629], ["C", 0.3333, 0.5, 0.3629], ["C", 0.5, 0.8333, 0.3629], ["C", 0.5, 0.3333, 0.3629], ["C", 0.6667, 0.6667, 0.3629], ["C", 0.8333, 0.0, 0.3629], ["C", 0.6667, 0.1667, 0.3629], ["C", 0.8333, 0.5, 0.3629], ["C", 0.0, 0.8333, 0.3629], ["C", 0.0, 0.3333, 0.3629], ["H", 0.1667, 0.6667, 0.3397], ["H", 0.3333, 0.0, 0.3397], ["H", 0.1667, 0.1667, 0.3397], ["H", 0.3333, 0.5, 0.3397], ["H", 0.5, 0.8333, 0.3397], ["H", 0.5, 0.3333, 0.3397], ["H", 0.6667, 0.6667, 0.3397], ["H", 0.8333, 0.0, 0.3397], ["H", 0.6667, 0.1667, 0.3397], ["H", 0.8333, 0.5, 0.3397], ["H", 0.0, 0.8333, 0.3397], ["H", 0.0, 0.3333, 0.3397], ["Si", 0.9988, 0.4981, 0.0097], ["Si", 0.1689, 0.839, 0.0004], ["Si", 0.0033, 0.001, 0.9998], ["Si", 0.1685, 0.335, 0.9986], ["Si", 0.3331, 0.665, 0.9991], ["Si", 0.335, 0.1687, 0.9986], ["Si", 0.5038, 0.5045, 0.998], ["Si", 0.6685, 0.838, 0.9995], ["Si", 0.5007, 0.0007, 0.9997], ["Si", 0.6666, 0.3324, 0.9996], ["Si", 0.8398, 0.6685, 0.9996], ["Si", 0.8324, 0.1689, 0.9991], ["C", 0.167, 0.6685, 0.0134], ["C", 0.3352, 0.0027, 0.0136], ["C", 0.1689, 0.1688, 0.0129], ["C", 0.3352, 0.501, 0.0129], ["C", 0.4983, 0.8326, 0.0133], ["C", 0.501, 0.3358, 0.0126], ["C", 0.6712, 0.6697, 0.0124], ["C", 0.8367, 0.0034, 0.0131], ["C", 0.6666, 0.167, 0.0138], ["C", 0.8318, 0.4989, 0.0146], ["C", 0.0021, 0.835, 0.0141], ["C", 0.0015, 0.3327, 0.0141], ["Si", 0.1675, 0.6677, 0.0556], ["Si", 0.3336, 0.0012, 0.0544], ["Si", 0.1677, 0.1672, 0.0541], ["Si", 0.3346, 0.5001, 0.054], ["Si", 0.4998, 0.8329, 0.0542], ["Si", 0.4994, 0.3332, 0.0539], ["Si", 0.6674, 0.6675, 0.0538], ["Si", 0.8336, 0.0003, 0.0541], ["Si", 0.6659, 0.1659, 0.0544], ["Si", 0.8318, 0.4993, 0.0558], ["Si", 0.0001, 0.8343, 0.0547], ["Si", 0.0001, 0.332, 0.0556], ["C", 0.1667, 0.5, 0.0683], ["C", 0.3333, 0.8333, 0.0683], ["C", 0.1667, 1.0, 0.0683], ["C", 0.3333, 0.3333, 0.0683], ["C", 0.5, 0.6667, 0.0683], ["C", 0.5, 0.1667, 0.0683], ["C", 0.6667, 0.5, 0.0683], ["C", 0.8333, 0.8333, 0.0683], ["C", 0.6667, 1.0, 0.0683], ["C", 0.8333, 0.3333, 0.0683], ["C", 0.0, 0.6667, 0.0683], ["C", 0.0, 0.1667, 0.0683], ["Si", 0.1667, 0.5, 0.1094], ["Si", 0.3333, 0.8333, 0.1094], ["Si", 0.1667, 1.0, 0.1094], ["Si", 0.3333, 0.3333, 0.1094], ["Si", 0.5, 0.6667, 0.1094], ["Si", 0.5, 0.1667, 0.1094], ["Si", 0.6667, 0.5, 0.1094], ["Si", 0.8333, 0.8333, 0.1094], ["Si", 0.6667, 1.0, 0.1094], ["Si", 0.8333, 0.3333, 0.1094], ["Si", 0.0, 0.6667, 0.1094], ["Si", 0.0, 0.1667, 0.1094], ["C", 0.1667, 0.6667, 0.1231], ["C", 0.3333, 0.0, 0.1231], ["C", 0.1667, 0.1667, 0.1231], ["C", 0.3333, 0.5, 0.1231], ["C", 0.5, 0.8333, 0.1231], ["C", 0.5, 0.3333, 0.1231], ["C", 0.6667, 0.6667, 0.1231], ["C", 0.8333, 0.0, 0.1231], ["C", 0.6667, 0.1667, 0.1231], ["C", 0.8333, 0.5, 0.1231], ["C", 0.0, 0.8333, 0.1231], ["C", 0.0, 0.3333, 0.1231], ["Si", 0.1667, 0.6667, 0.1642], ["Si", 0.3333, 0.0, 0.1642], ["Si", 0.1667, 0.1667, 0.1642], ["Si", 0.3333, 0.5, 0.1642], ["Si", 0.5, 0.8333, 0.1642], ["Si", 0.5, 0.3333, 0.1642], ["Si", 0.6667, 0.6667, 0.1642], ["Si", 0.8333, 0.0, 0.1642], ["Si", 0.6667, 0.1667, 0.1642], ["Si", 0.8333, 0.5, 0.1642], ["Si", 0.0, 0.8333, 0.1642], ["Si", 0.0, 0.3333, 0.1642], ["C", 1.0, 0.5, 0.1777], ["C", 0.1667, 0.8333, 0.1777], ["C", 0.0, 0.0, 0.1777], ["C", 0.1667, 0.3333, 0.1777], ["C", 0.3333, 0.6667, 0.1777], ["C", 0.3333, 0.1667, 0.1777], ["C", 0.5, 0.5, 0.1777], ["C", 0.6667, 0.8333, 0.1777], ["C", 0.5, 1.0, 0.1777], ["C", 0.6667, 0.3333, 0.1777], ["C", 0.8333, 0.6667, 0.1777], ["C", 0.8333, 0.1667, 0.1777], ["Si", 1.0, 0.5, 0.2189], ["Si", 0.1667, 0.8333, 0.2189], ["Si", 0.0, 0.0, 0.2189], ["Si", 0.1667, 0.3333, 0.2189], ["Si", 0.3333, 0.6667, 0.2189], ["Si", 0.3333, 0.1667, 0.2189], ["Si", 0.5, 0.5, 0.2189], ["Si", 0.6667, 0.8333, 0.2189], ["Si", 0.5, 1.0, 0.2189], ["Si", 0.6667, 0.3333, 0.2189], ["Si", 0.8333, 0.6667, 0.2189], ["Si", 0.8333, 0.1667, 0.2189], ["C", 0.1667, 0.6667, 0.2326], ["C", 0.3333, 0.0, 0.2326], ["C", 0.1667, 0.1667, 0.2326], ["C", 0.3333, 0.5, 0.2326], ["C", 0.5, 0.8333, 0.2326], ["C", 0.5, 0.3333, 0.2326], ["C", 0.6667, 0.6667, 0.2326], ["C", 0.8333, 0.0, 0.2326], ["C", 0.6667, 0.1667, 0.2326], ["C", 0.8333, 0.5, 0.2326], ["C", 0.0, 0.8333, 0.2326], ["C", 0.0, 0.3333, 0.2326], ["H", 0.1667, 0.6667, 0.2558], ["H", 0.3333, 0.0, 0.2558], ["H", 0.1667, 0.1667, 0.2558], ["H", 0.3333, 0.5, 0.2558], ["H", 0.5, 0.8333, 0.2558], ["H", 0.5, 0.3333, 0.2558], ["H", 0.6667, 0.6667, 0.2558], ["H", 0.8333, 0.0, 0.2558], ["H", 0.6667, 0.1667, 0.2558], ["H", 0.8333, 0.5, 0.2558], ["H", 0.0, 0.8333, 0.2558], ["H", 0.0, 0.3333, 0.2558], ["La", 0.4607, 0.7988, 0.6675], ["O", 0.8938, 0.5174, 0.9027], ["O", 0.6617, 0.3565, 0.6303], ["O", 0.1648, 0.8301, 0.6324], ["Zr", 0.5371, 0.1779, 0.9351], ["O", 0.8447, 0.4911, 0.7857], ["O", 0.474, 0.492, 0.631], ["Zr", 0.5114, 0.5992, 0.7329], ["O", 0.3347, 0.1629, 0.9625], ["O", 0.8543, 0.1745, 0.6332], ["O", 0.6425, 0.2365, 0.8503], ["O", 0.9786, 0.265, 0.8353], ["Zr", 0.3217, 0.3535, 0.8059], ["O", 0.4665, 0.9325, 0.7479], ["La", 0.7465, 0.6622, 0.797], ["O", 0.9204, 0.068, 0.7424], ["La", 0.9656, 0.8646, 0.7336], ["O", 0.0013, 0.4845, 0.6306], ["O", 0.3618, 0.2017, 0.781], ["O", 0.0999, 0.1881, 0.683], ["La", 0.3182, 0.3718, 0.9267], ["O", 0.4584, 0.8048, 0.8565], ["O", 0.92, 0.349, 0.7419], ["La", 0.4847, 0.8052, 0.9299], ["O", 0.3487, 0.0231, 0.9144], ["O", 0.1774, 0.8853, 0.8514], ["La", 0.8659, 0.0394, 0.9316], ["O", 0.641, 0.1081, 0.9082], ["O", 0.6642, 0.8284, 0.633], ["La", 0.4329, 0.0124, 0.8663], ["O", 0.6669, 0.8536, 0.9648], ["La", 0.1224, 0.3322, 0.7257], ["O", 0.2236, 0.7376, 0.7822], ["Zr", 0.0784, 0.1969, 0.8656], ["O", 0.7889, 0.4536, 0.6923], ["O", 0.2984, 0.5133, 0.8286], ["La", 0.8591, 0.9737, 0.6658], ["O", 0.9691, 0.8856, 0.7854], ["La", 0.838, 0.3035, 0.8746], ["O", 0.3937, 0.3784, 0.7289], ["Zr", 0.411, 0.1956, 0.735], ["O", 0.7094, 0.0898, 0.7869], ["Zr", 0.8316, 0.4811, 0.7383], ["O", 0.1156, 0.4655, 0.6845], ["La", 0.7123, 0.101, 0.7368], ["O", 0.3311, 0.6237, 0.7295], ["O", 0.071, 0.5679, 0.8502], ["Zr", 0.267, 0.7821, 0.7354], ["O", 0.3138, 0.6611, 0.9638], ["O", 0.1314, 0.1259, 0.9074], ["La", 0.1407, 0.3625, 0.648], ["O", 0.2297, 0.6991, 0.9014], ["O", 0.1472, 0.3814, 0.8874], ["La", 0.5008, 0.8491, 0.7982], ["O", 0.8407, 0.1839, 0.9645], ["O", 0.1919, 0.1776, 0.8312], ["O", 0.8409, 0.6967, 0.8543], ["O", 0.6721, 0.3376, 0.9643], ["La", 0.6108, 0.2603, 0.8011], ["La", 0.6522, 0.5438, 0.6635], ["La", 0.7087, 0.5777, 0.9262], ["O", 0.2291, 0.9841, 0.7376], ["O", 0.729, 0.8696, 0.8173], ["O", 0.6767, 0.0176, 0.687], ["O", 0.8745, 0.0656, 0.8783], ["O", 0.029, 0.665, 0.7302], ["O", 0.5022, 0.0022, 0.6337], ["La", 0.0332, 0.6393, 0.6704], ["O", 0.5084, 0.5129, 0.9625], ["La", 0.921, 0.083, 0.7956], ["La", 0.0698, 0.6141, 0.9389], ["O", 0.5245, 0.3389, 0.9141], ["O", 0.3306, 0.1811, 0.6302], ["La", 0.6667, 0.21, 0.6647], ["O", 0.7342, 0.6144, 0.7422], ["O", 0.1704, 0.8386, 0.9649], ["O", 0.1662, 0.3442, 0.7789], ["O", 0.2704, 0.8163, 0.6909], ["La", 0.2068, 0.9548, 0.8003], ["La", 0.6916, 0.8054, 0.8645], ["O", 0.0146, 0.9955, 0.9641], ["O", 0.976, 0.8457, 0.6841], ["La", 0.2249, 0.0253, 0.6668], ["Zr", 0.1641, 0.9841, 0.9331], ["O", 0.4365, 0.0183, 0.8156], ["O", 0.5376, 0.4468, 0.8113], ["O", 0.0237, 0.0216, 0.63], ["O", 0.4538, 0.1745, 0.6929], ["O", 0.8374, 0.6647, 0.6321], ["O", 0.0297, 0.8019, 0.912], ["O", 0.5629, 0.6956, 0.7711], ["Zr", 0.0193, 0.7109, 0.871], ["Zr", 0.2816, 0.5955, 0.8688], ["O", 0.5938, 0.6948, 0.6945], ["O", 0.5003, 0.005, 0.9643], ["O", 0.6221, 0.2747, 0.7463], ["O", 0.8608, 0.6529, 0.9651], ["O", 0.4301, 0.5938, 0.8972], ["La", 0.0726, 0.4963, 0.8006], ["O", 0.7137, 0.8037, 0.9133], ["O", 0.3143, 0.6405, 0.6314], ["O", 0.1597, 0.3367, 0.9637]]}, "definitions": "The barrier for holes is the channel's valence edge less the insulator's, and that for electrons is the insulator's conduction edge less the channel's. By our own rule, the glass's valence edge passes over one filled level for every 20 anions, which in oxides usually puts it 0.2 to 0.7 eV under the highest, and with nitrogen can put it further. Its conduction edge passes over up to as many empty levels that are spread over fewer than ten atoms.", "notes_on_the_results": {"caveats": ["Half or more of this design's stacks partly crystallised, so its mean barriers aren't those of a wholly amorphous insulator."]}, "run_times": ["r²SCAN and HSE06 on the channel's crystal (8 atoms): 8 s on 16 vCPUs (Intel Xeon).", "melt, quench and vibrations of the glass with PET-MAD, 6 runs (98 atoms): 1,840 to 1,894 s each on 4 vCPUs (AMD EPYC).", "r²SCAN relaxation of the glass in the DFT code, 6 runs (98 atoms): 285 to 915 s each on 16 vCPUs (AMD EPYC, Intel Xeon).", "levels of the glass in the DFT code, once with HSE06 and twice with dielectric-dependent PBE0, 6 runs (98 atoms): 290 to 583 s each on 16 vCPUs (AMD EPYC).", "melt and quench of the insulator on the channel with PET-MAD, 10 runs (270 atoms): 706 to 1,372 s each on 16 vCPUs (AMD EPYC, Intel Xeon).", "r²SCAN relaxation of the stack in the DFT code, 10 runs (366 atoms): 257 to 674 s each on 16 vCPUs (Intel Xeon)."]}